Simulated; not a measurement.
{"formula": "Cu2GaBSe4", "space_group": "I-4", "property": "Bader charges", "method": {"name": "r²SCAN, with Bader's analysis of the density", "program": "our DFT code", "known_error": "In our tests on over 100 crystals, our DFT code's and VASP's mean charges of an element differed by 0.01 e in the median, and by about 0.3 e at most, in perchlorates, where our DFT code's match a calculation with all the electrons."}, "notes": ["A Bader charge is not an oxidation state: in a salt it's usually smaller, and in an alloy it also counts how the atoms share the space.", "Our own script averages the atoms' charges, and gives any maximum of the density on a bond between two like atoms of a non-metal or metalloid to those atoms.", "The remaining notes are on the crystal's structure and ground state.", "r²SCAN puts Cu's and Ag's filled d levels too high, so such a compound's gap is typically 0.6 to 1.1 eV too narrow, and can close."], "values": {"mean_charges_e": {"Cu": 0.41, "Ga": 1.05, "B": 0.8, "Se": -0.67}, "mean_basin_volumes_Å3": {"Cu": 14.9, "Ga": 14.4, "B": 7.2, "Se": 25.7}}, "structure": {"cell": {"a": 5.434, "c": 10.452}, "sites": [["Cu", "2a", 0, 0, 0], ["Cu", "2c", 0, 0.5, 0.25], ["Ga", "2b", 0, 0, 0.5], ["B", "2d", 0, 0.5, 0.75], ["Se", "8g", 0.2204, 0.2727, 0.8635]], "relaxed_in": "r²SCAN", "starting_structure": "a calculated one, made by putting other elements into a structure from the Materials Project or the Crystallography Open Database and relaxing it with the learned potential PET-OMat"}, "ground_state": {"method": "r²SCAN", "program": "our DFT code", "energy_above_hull_meV_per_atom": 36, "magnetic_order": "none"}, "run_times": {"this_property": ["Our DFT code, r²SCAN single point with Bader charges (8 atoms, 245 k-points): 19 s on 4 vCPUs (Intel Xeon)."]}}